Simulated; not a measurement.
{"formula": "Ba2SrSi6O12N2", "space_group": "P-3", "property": "large polarons", "method": {"name": "r²SCAN, by Fröhlich's model and Feynman's solution of it, from the band masses, the Born charges and the vibrations at Γ", "program": "dft", "known_error": "In our tests on six simple semiconductors and halides, the electrons' coupling lay within 20% of the value that follows from measurements in five (listed by Devreese, arXiv:cond-mat/0004497) and was half of it in CuCl (whose measured phonon we took from memory), and holes, edges of d or f bands and compounds of Pb, Bi or Po weren't tested."}, "notes": ["Masses are in electron masses, at the polar phonons' energy from each band edge, and α is the Fröhlich coupling. The model leaves out short-range forces, which can trap a carrier whatever its α.", "The remaining notes are on the crystal's structure and ground state.", "The gap in r²SCAN is typically 20 to 30% too narrow, by our tests."], "values": {"electron_frohlich_coupling": 3.07, "electron_polaron_binding_meV": 154, "electron_polaron_mass_m_e": 0.94, "hole_frohlich_coupling": 6.9, "hole_polaron_binding_meV": null, "hole_polaron_mass_m_e": null, "mean_longitudinal_polar_phonon_meV": 48}, "structure": {"cell": {"a": 7.452, "c": 6.468}, "sites": [["Ba", "2d", "1/3", "2/3", 0.1065], ["Sr", "1a", 0, 0, 0], ["Si", "6g", 0.172, 0.4029, 0.6171], ["O", "6g", 0.0203, 0.324, 0.412], ["O", "6g", 0.0579, 0.3436, 0.8343], ["N", "2d", "1/3", "2/3", 0.5844]], "relaxed_in": "r²SCAN", "starting_structure": "a calculated one from the Open Quantum Materials Database"}, "ground_state": {"method": "r²SCAN", "program": "dft", "energy_above_hull_meV_per_atom": 0, "magnetic_order": "none"}, "notes_on_the_results": {"notes": ["ε∞ is 2.93 and ε₀ is 9.75, and 1/ε∞ − 1/ε₀, as a mean over directions, is 0.237. The longitudinal polar modes that screen most lie between 14 and 137 meV. One mean stands for them only roughly.", "Electrons, at Γ: the conductivity mass is 0.49, and α uses ⟨√m⟩² = 0.49. Summed over the polar modes, α is 3.07, and with a mean phonon of 48 meV the length √(ħ/2mω) is 12.7 Å. The polaron is bound by 154 meV, and its mass is 0.94.", "Holes, at A: the conductivity mass is 2.5, and α uses ⟨√m⟩² = 2.5. Summed over the polar modes, α is 6.90, and with a mean phonon of 48 meV the length √(ħ/2mω) is 5.7 Å. The polaron is bound by 382 meV, and its mass is 34. The polaron's binding and mass count as no value, since so strongly coupled a carrier may well trap itself and hop, which a large polaron's model doesn't describe. Another valley at L, 0.07 eV further from the gap, is left out."]}, "run_times": {"this_property": ["r²SCAN DFPT Γ-point phonons, permittivity and Born charges with their ground state (23 atoms, 36 k-points, further k-points of its own for the field's response): 36 s on 16 vCPUs (AMD EPYC).", "r²SCAN single point with band energies, 2 runs (23 atoms, 36 k-points, bands at 77 k-points): 11 to 13 s each on 16 vCPUs (AMD EPYC).", "r²SCAN single point with band energies, 3 runs (23 atoms, 36 k-points, bands at 7 k-points): 12 to 13 s each on 4 vCPUs (AMD EPYC), summing to 38 s.", "Together these used 19 vCPU-minutes."]}}